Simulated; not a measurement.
{"formula": "YMg2Ir", "space_group": "Cmcm", "property": "electric field gradients and quadrupole couplings", "method": {"name": "r²SCAN", "program": "dft", "known_error": "These runs use's own PAW data, which differ from the ground state's."}, "notes": ["The gradients are for atoms at rest. Vzz is the tensor's principal value of largest size. A coupling is the size of eQVzz/h, for the isotope's tabulated quadrupole moment Q (Stone, IAEA, INDC(NDS)-0833, 2021).", "Spin–orbit coupling is left out, which can move the gradients at and beside Ir. In our tests it moved some heavy elements' by next to nothing, and Bi's in Bi₂Se₃ by over half."], "caution": "Some of these results are doubtful; see the notes after them.", "values": {"sites": {"Y": {"Vzz_1e21_V_per_m2": 9.21, "asymmetry": 0.72}, "Mg": {"Vzz_1e21_V_per_m2": 1.64, "asymmetry": 0.88, "isotope": "25Mg", "quadrupole_coupling_size_MHz": 7.91, "highest_NQR_line_MHz": 2.13}, "Ir": {"Vzz_1e21_V_per_m2": 15.0, "asymmetry": 0.82, "Vzz_axis": "along b (towards a neighbouring Y)", "isotope": "191Ir", "quadrupole_coupling_size_MHz": 296, "highest_NQR_line_MHz": 164}}}, "structure": {"cell": {"a": 4.154, "b": 9.883, "c": 8.341}, "sites": [["Y", "4c", 0, 0.0595, 0.25], ["Mg", "8f", 0, 0.3427, 0.0581], ["Ir", "4c", 0, 0.7615, 0.25]], "relaxed_in": "r²SCAN", "starting_structure": "a guess, made by putting other elements into a known structure and scaling its cell"}, "ground_state": {"method": "r²SCAN", "program": "dft", "energy_above_hull_meV_per_atom": 25, "magnetic_order": "none"}, "notes_on_the_results": {"notes": ["By Löwdin's projections in the DFT code, Ir's d orbitals hold 8.56 electrons, and dxy + dx²−y² − (dxz + dyz)/2 − dz² is +0.09, with z along the axis of Vzz. These counts move charge from anions to cations, so they compare only between sites with like neighbours, and to about 0.03 electron. A positive imbalance makes Vzz more positive, but uneven p orbitals, which aren't counted, often outweigh it.", "The gradient at Ir is less sure than the known error says.", "At Y and Mg, a coarser mesh of k-points may change the gradient by up to a quarter, or by 0.04 × 10²¹ V/m² where it is small.", "Where the asymmetry is near 1, Vzz's sign and axis say little."]}, "run_times": {"this_property": ["r²SCAN single point with electric field gradients (8 atoms, 2,520 k-points): 79 s on 4 vCPUs (Intel Xeon).", "r²SCAN single point with electric field gradients on a coarser k-mesh as a check (8 atoms, 1,080 k-points): 37 s on 4 vCPUs (Intel Xeon).", "r²SCAN single point (8 atoms, 576 k-points): 45 s on 4 vCPUs (Intel Xeon).", "Together these used 11 vCPU-minutes."]}}